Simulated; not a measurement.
{"formula": "MgZn7Se8", "space_group": "F-43m", "property": "point defect", "of": {"defect": "Se vacancy", "site": ["Se", "16e", 0.6251, 0.6251, 0.6251]}, "method": {"name": "DD-RSH-CAM supercell at one k-point, with the atoms relaxed from where r²SCAN left them after a search in PBEsol, and corrected for its size, with r²SCAN's changes of energy in a larger supercell of 128 atoms", "program": "VASP 6.6.1, with our DFT code for the band gap and the permittivities, and pydefect 0.10.1 for the correction", "known_error": "Seven anion vacancies' levels were 0.2 eV from measured ones on average; those tests had no larger supercell and no relaxation in the hybrid."}, "notes": ["VASP then relaxed the perfect cell and three of the defect's structures in DD-RSH-CAM, on the same lattice. The perfect cell's atoms moved by up to 0.01 Å, which gained 0.02 eV, and the defect's structures were given the same moves beforehand. The valence-band top is the perfect cell's highest level, moved by r²SCAN's step from its k-point to the true top, and the gap of 3.2 eV is DD-RSH-CAM's by our DFT code. DD-RSH-CAM's share of exact exchange falls from 100% at short range to 16% at long range, which is the inverse of the crystal's electronic permittivity, and is half way between at 0.4 Å.", "An element's sites are numbered in the order in which the structure lists them.", "The remaining notes are on the crystal's structure and ground state.", "The gap in r²SCAN is typically 20 to 30% too narrow, by our tests."], "caution": "Some of these results are doubtful; see the notes after them.", "structure": {"cell": {"a": 11.402}, "sites": [["Mg", "4a", 0, 0, 0], ["Zn", "4b", 0.5, 0.5, 0.5], ["Zn", "24g", 0, 0.25, 0.25], ["Se", "16e", 0.128, 0.128, 0.128], ["Se", "16e", 0.6251, 0.6251, 0.6251]], "relaxed_in": "r²SCAN", "starting_structure": "an ordered model of a disordered alloy, made by putting other elements into a structure from the Materials Project or the Crystallography Open Database and relaxing it with the learned potential PET-OMat"}, "values": {"host_band_gap_eV": 3.17, "stable_charges": [2, 0], "further_charges_may_be_stable": true, "transition_levels": [{"charges": "+2/0", "above_valence_band_eV": 2.05, "below_conduction_band_eV": 1.12}]}, "ground_state": {"method": "r²SCAN", "program": "our DFT code", "energy_above_hull_meV_per_atom": 9, "magnetic_order": "none"}, "notes_on_the_results": {"notes": ["Charges from +2 to 0 were calculated, in a supercell of 64 atoms whose images lie 11.4 Å apart. There, at one mean-value k-point, away from Γ, VASP relaxed 14 defect structures with PBEsol, and then, with r²SCAN, the best at each charge that the defect held. A relaxation stops, often at its first step in the second functional, once it is predicted to gain under 4 meV more in the first or 8 meV in the second, and that gain is counted. One that runs out of steps may have up to 50 meV left. The size correction (after Kumagai and Oba) uses a static permittivity of 9.1. Each of two sites of Se had its own search through the charges. The numbers here are for the site Se2, on which the defect costs least in r²SCAN, to within 0.1 eV, in mid-gap.", "With r²SCAN, VASP also relaxed the states that are stable or nearly so in a larger supercell, of 128 atoms whose images lie 16.1 Å apart, and corrected them likewise. That changed their energies by +0.05 eV at +2, +0.04 eV at +1 and +0.05 eV at 0. DD-RSH-CAM wasn't run in that cell, and its energies at those charges are given the same changes.", "As the Fermi level rises through the gap, the defect's charge seems to go from +2 to 0. (+2/0) lies 2.05 eV above the valence-band top and 1.12 eV below the conduction-band bottom. It takes more than one electron at once (negative U), and there the charge +1 lies 0.24 eV higher. No negative state was found to be stable in the gap.", "Counting from the valence-band top, the study from r²SCAN's energies, in HSE06's gap of 2.5 eV, has (+2/0) at 1.54 eV. That puts (+2/0) 0.95 eV below HSE06's conduction-band bottom.", "At a charge of +2, its 4 nearest Zn (at first 2.47 Å away) move about 0.55 Å outwards. At a charge of 0, its 4 nearest Zn (at first 2.47 Å away) move by up to 0.5 Å outwards and 0.6 Å inwards.", "The defect's own relaxation in DD-RSH-CAM gained 0.11 eV at +2, 0.13 eV at +1 and 0.13 eV at 0.", "The following capture's numbers are only for information, and aren't settled, since one of its two states isn't counted as stable. At a charge of 0 the defect can capture a hole from the valence-band top, which frees 1.81 eV. The atoms then move, by 9.7 amu^½ Å in mass-weighted distance, and give 1.04 eV to phonons, so the emission peaks at 0.77 eV. Of that relaxation, 0.08 eV is the correction for the cell's size, mostly for the ions' polarisation beyond it. The motion and its forces are only those within the cell. By the forces that set off that motion, the phonons' mean energy is 17 meV, and so the Huang–Rhys factor is 61. That makes the band 0.31 eV wide at half its height in the cold, and 0.56 eV at 300 K. The two states' parabolas cross 0.14 eV up, which is the classical barrier to capture without light. Any error in DD-RSH-CAM's gap passes into these energies. This capture is at the level (+1/0), 1.81 eV above the valence-band top and 1.36 eV below the conduction-band bottom. That isn't among the levels above, since the state at a charge of +1 misses being stable by 0.24 eV where it comes nearest. In that state, with one unpaired electron and 46% of the atoms' spin on three Zn, its 4 nearest Zn (at first 2.47 Å away) move by up to 0.5 Å outwards.", "No run was made at a negative charge, since the search stops where PBEsol shows no level of the defect's own for more electrons, so such a state isn't ruled out.", "The levels on the other site are only for information, and are from r²SCAN's energies in the first supercell, counted from HSE06's valence-band top. On Se1 it costs 0.26 eV more in mid-gap, and has (+2/0) at 1.32 eV.", "The study in r²SCAN has these doubts, which the hybrid hasn't tested. A separate search, for the crystal's doping limits, found this defect lower in the first supercell, with a formation energy at the valence-band top of 4.57 eV at a charge of −1, though perhaps on another site. So a stable charge or a level may be missing or wrong here."]}, "run_times": {"this_property": ["Our DFT code, r²SCAN DFPT permittivity and Born charges with their ground state (16 atoms, 4×4×4 k-mesh, further k-points of its own for the field's response): 29 s on 16 vCPUs (AMD EPYC).", "Our DFT code, RPA@r²SCAN dielectric matrix at one q-point with its ground state (16 atoms, 1 k-point, 1,546 empty bands, 150 eV screening cutoff): 25 s on 16 vCPUs (AMD EPYC).", "Our DFT code, DD-RSH-CAM single point (16 atoms, 3×3×3 k-mesh): 38 s on 16 vCPUs (AMD EPYC).", "Our DFT code, DD-RSH-CAM's screened stand-in single point with band energies (16 atoms, 3×3×3 k-mesh, bands at 1 k-point): 72 s on 16 vCPUs (AMD EPYC).", "Our DFT code, r²SCAN single point (16 atoms, 3×3×3 k-mesh): 11 s on 4 vCPUs (AMD EPYC).", "Our DFT code, HSE06 single point with band energies (16 atoms, 3×3×3 k-mesh, bands at 1 k-point): 47 s on 16 vCPUs (AMD EPYC).", "Our DFT code, r²SCAN single point with band energies (16 atoms, 4×4×4 k-mesh, bands at 4 k-points): 15 s on 4 vCPUs (AMD EPYC).", "Our DFT code, r²SCAN DFPT Γ-point phonons, permittivity and Born charges with their ground state (16 atoms, 4×4×4 k-mesh, further k-points of its own for the field's response): 81 s on 16 vCPUs (AMD EPYC).", "pydefect, finite-size charge corrections, 18 runs: 2 to 4 s each on 4 vCPUs, summing to 41 s.", "Its runs, timed or not, include those on the perfect crystal, and the semilocal search for the defect's structures."]}}